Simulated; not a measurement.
{"series": "exchange with a surface group, as the face changes (reaction: H₂(g) + CH₃* → H* + CH₄(g); crystal: GaAs; cover of the other sites: none; other atom's group: H; at a surface Ga atom)", "what_changes": "the face", "about": "These values are gathered from the members' own records, and the series may have further members that aren't given here. A pair of members is compared in the methods that have both. The methods disagree on it if two put it in opposite orders, each by more than any stated margin, and it's otherwise too close to tell if one is within that margin. Signs are counted likewise. A percentage is null where the mean size is within the margin. Agreement between methods doesn't show that they're right.", "quantities": [{"quantity": "the barrier from the lowest earlier minimum on the surface to the saddle, in eV", "methods_and_checks": ["Plane-wave PAW DFT on slabs in the DFT code, with no zero-point terms. A learned potential proposed the structures, r²SCAN+rVV10 converged them, and any other method is a single point on those. This sort of step hasn't been checked against measurements. Where 17 of our saddles' energies from the gas were set against experiments, mostly for small molecules on silicon and metals, r²SCAN+rVV10 was off by 0.38 eV on average (70% of their mean size), and too low in 16. On the same structures the error was 0.30 eV (55%) in rev-vdW-DF2, 0.28 eV (51%) in RPBE. RPBE has no dispersion term, so can put a state that dispersion binds, as it does a large adsorbed molecule, far too high. The methods' agreement is therefore also counted without it."], "members": [{"member": "(001)-c(4×4)α", "r²SCAN+rVV10": 1.66, "HSE06-D3(BJ)": 1.73, "rev-vdW-DF2": 1.66, "RPBE": 1.8}, {"member": "(110)", "r²SCAN+rVV10": 1.36, "HSE06-D3(BJ)": 1.43, "rev-vdW-DF2": 1.37, "RPBE": 1.49, "ωB97M-V": 1.7}, {"member": "(111)A-2×2", "r²SCAN+rVV10": 1.44, "HSE06-D3(BJ)": 1.49, "rev-vdW-DF2": 1.45, "RPBE": 1.58, "ωB97M-V": 1.75}], "agreement": {"margin": 0.03, "all methods but RPBE": {"on_each_member's_sign": {"agree": 3, "disagree": 0}, "on_each_pair's_order": {"agree": 3, "disagree": 0}}, "all methods": {"on_each_member's_sign": {"agree": 3, "disagree": 0}, "on_each_pair's_order": {"agree": 3, "disagree": 0}}, "HSE06-D3(BJ) against r²SCAN+rVV10": {"on_each_member's_sign": {"agree": 3, "disagree": 0}, "on_each_pair's_order": {"agree": 3, "disagree": 0}, "mean_difference": 0.0633, "mean_absolute_difference_as_percent_of_the_mean_size": 4.3, "mean_absolute_difference_in_changes_between_members_as_percent_of_their_mean_size": 6.7}, "rev-vdW-DF2 against r²SCAN+rVV10": {"on_each_member's_sign": {"agree": 3, "disagree": 0}, "on_each_pair's_order": {"agree": 3, "disagree": 0}, "mean_difference": 0.00667, "mean_absolute_difference_as_percent_of_the_mean_size": 0.4, "mean_absolute_difference_in_changes_between_members_as_percent_of_their_mean_size": 3.3}, "ωB97M-V against r²SCAN+rVV10": {"on_each_member's_sign": {"agree": 2, "disagree": 0}, "on_each_pair's_order": {"agree": 1, "disagree": 0}, "mean_difference": 0.325, "mean_absolute_difference_as_percent_of_the_mean_size": 23.2, "mean_absolute_difference_in_changes_between_members_as_percent_of_their_mean_size": 37.5}, "RPBE against r²SCAN+rVV10": {"on_each_member's_sign": {"agree": 3, "disagree": 0}, "on_each_pair's_order": {"agree": 3, "disagree": 0}, "mean_difference": 0.137, "mean_absolute_difference_as_percent_of_the_mean_size": 9.2, "mean_absolute_difference_in_changes_between_members_as_percent_of_their_mean_size": 3.3}}}, {"quantity": "the largest rise on the whole way from the reactants to the products, any desorption included, in eV", "methods_and_checks": ["Plane-wave PAW DFT on slabs in the DFT code, with no zero-point terms. A learned potential proposed the structures, r²SCAN+rVV10 converged them, and any other method is a single point on those. This sort of step hasn't been checked against measurements. Where 17 of our saddles' energies from the gas were set against experiments, mostly for small molecules on silicon and metals, r²SCAN+rVV10 was off by 0.38 eV on average (70% of their mean size), and too low in 16. On the same structures the error was 0.30 eV (55%) in rev-vdW-DF2, 0.28 eV (51%) in RPBE. RPBE has no dispersion term, so can put a state that dispersion binds, as it does a large adsorbed molecule, far too high. The methods' agreement is therefore also counted without it."], "members": [{"member": "(001)-c(4×4)α", "r²SCAN+rVV10": 1.66, "HSE06-D3(BJ)": 1.73, "rev-vdW-DF2": 1.66, "RPBE": 1.84}, {"member": "(110)", "r²SCAN+rVV10": 1.36, "HSE06-D3(BJ)": 1.43, "rev-vdW-DF2": 1.37, "RPBE": 1.56, "ωB97M-V": 1.7}, {"member": "(111)A-2×2", "r²SCAN+rVV10": 1.44, "HSE06-D3(BJ)": 1.49, "rev-vdW-DF2": 1.45, "RPBE": 1.62, "ωB97M-V": 1.75}], "agreement": {"margin": 0.03, "all methods but RPBE": {"on_each_member's_sign": {"agree": 3, "disagree": 0}, "on_each_pair's_order": {"agree": 3, "disagree": 0}}, "all methods": {"on_each_member's_sign": {"agree": 3, "disagree": 0}, "on_each_pair's_order": {"agree": 3, "disagree": 0}}, "HSE06-D3(BJ) against r²SCAN+rVV10": {"on_each_member's_sign": {"agree": 3, "disagree": 0}, "on_each_pair's_order": {"agree": 3, "disagree": 0}, "mean_difference": 0.0633, "mean_absolute_difference_as_percent_of_the_mean_size": 4.3, "mean_absolute_difference_in_changes_between_members_as_percent_of_their_mean_size": 6.7}, "rev-vdW-DF2 against r²SCAN+rVV10": {"on_each_member's_sign": {"agree": 3, "disagree": 0}, "on_each_pair's_order": {"agree": 3, "disagree": 0}, "mean_difference": 0.00667, "mean_absolute_difference_as_percent_of_the_mean_size": 0.4, "mean_absolute_difference_in_changes_between_members_as_percent_of_their_mean_size": 3.3}, "ωB97M-V against r²SCAN+rVV10": {"on_each_member's_sign": {"agree": 2, "disagree": 0}, "on_each_pair's_order": {"agree": 1, "disagree": 0}, "mean_difference": 0.325, "mean_absolute_difference_as_percent_of_the_mean_size": 23.2, "mean_absolute_difference_in_changes_between_members_as_percent_of_their_mean_size": 37.5}, "RPBE against r²SCAN+rVV10": {"on_each_member's_sign": {"agree": 3, "disagree": 0}, "on_each_pair's_order": {"agree": 3, "disagree": 0}, "mean_difference": 0.187, "mean_absolute_difference_as_percent_of_the_mean_size": 12.6, "mean_absolute_difference_in_changes_between_members_as_percent_of_their_mean_size": 6.7}}}, {"quantity": "the saddle's energy from the gas, in eV", "methods_and_checks": ["Plane-wave PAW DFT on slabs in the DFT code, with no zero-point terms. A learned potential proposed the structures, r²SCAN+rVV10 converged them, and any other method is a single point on those. This sort of step hasn't been checked against measurements. Where 17 of our saddles' energies from the gas were set against experiments, mostly for small molecules on silicon and metals, r²SCAN+rVV10 was off by 0.38 eV on average (70% of their mean size), and too low in 16. On the same structures the error was 0.30 eV (55%) in rev-vdW-DF2, 0.28 eV (51%) in RPBE. RPBE has no dispersion term, so can put a state that dispersion binds, as it does a large adsorbed molecule, far too high. The methods' agreement is therefore also counted without it."], "members": [{"member": "(001)-c(4×4)α", "r²SCAN+rVV10": 1.6, "HSE06-D3(BJ)": 1.65, "rev-vdW-DF2": 1.61, "RPBE": 1.84}, {"member": "(110)", "r²SCAN+rVV10": 1.28, "HSE06-D3(BJ)": 1.31, "rev-vdW-DF2": 1.31, "RPBE": 1.56, "ωB97M-V": 1.58}, {"member": "(111)A-2×2", "r²SCAN+rVV10": 1.38, "HSE06-D3(BJ)": 1.41, "rev-vdW-DF2": 1.4, "RPBE": 1.62, "ωB97M-V": 1.66}], "agreement": {"margin": 0.03, "all methods but RPBE": {"on_each_member's_sign": {"agree": 3, "disagree": 0}, "on_each_pair's_order": {"agree": 3, "disagree": 0}}, "all methods": {"on_each_member's_sign": {"agree": 3, "disagree": 0}, "on_each_pair's_order": {"agree": 3, "disagree": 0}}, "HSE06-D3(BJ) against r²SCAN+rVV10": {"on_each_member's_sign": {"agree": 3, "disagree": 0}, "on_each_pair's_order": {"agree": 3, "disagree": 0}, "mean_difference": 0.0367, "mean_absolute_difference_as_percent_of_the_mean_size": 2.6, "mean_absolute_difference_in_changes_between_members_as_percent_of_their_mean_size": 6.2}, "rev-vdW-DF2 against r²SCAN+rVV10": {"on_each_member's_sign": {"agree": 3, "disagree": 0}, "on_each_pair's_order": {"agree": 3, "disagree": 0}, "mean_difference": 0.02, "mean_absolute_difference_as_percent_of_the_mean_size": 1.4, "mean_absolute_difference_in_changes_between_members_as_percent_of_their_mean_size": 6.3}, "ωB97M-V against r²SCAN+rVV10": {"on_each_member's_sign": {"agree": 2, "disagree": 0}, "on_each_pair's_order": {"agree": 1, "disagree": 0}, "mean_difference": 0.29, "mean_absolute_difference_as_percent_of_the_mean_size": 21.8, "mean_absolute_difference_in_changes_between_members_as_percent_of_their_mean_size": 20.0}, "RPBE against r²SCAN+rVV10": {"on_each_member's_sign": {"agree": 3, "disagree": 0}, "on_each_pair's_order": {"agree": 3, "disagree": 0}, "mean_difference": 0.253, "mean_absolute_difference_as_percent_of_the_mean_size": 17.8, "mean_absolute_difference_in_changes_between_members_as_percent_of_their_mean_size": 12.5}}}, {"quantity": "the adsorption energy, in eV", "methods_and_checks": ["Plane-wave PAW DFT on slabs in the DFT code, with no zero-point terms. A learned potential proposed the structures, r²SCAN+rVV10 converged them, and any other method is a single point on those. This sort of step hasn't been checked against measurements. Where 17 of our saddles' energies from the gas were set against experiments, mostly for small molecules on silicon and metals, r²SCAN+rVV10 was off by 0.38 eV on average (70% of their mean size), and too low in 16. On the same structures the error was 0.30 eV (55%) in rev-vdW-DF2, 0.28 eV (51%) in RPBE. RPBE has no dispersion term, so can put a state that dispersion binds, as it does a large adsorbed molecule, far too high. The methods' agreement is therefore also counted without it."], "members": [{"member": "(001)-c(4×4)α", "r²SCAN+rVV10": -0.06, "HSE06-D3(BJ)": -0.09, "rev-vdW-DF2": -0.05, "RPBE": 0.04}, {"member": "(110)", "r²SCAN+rVV10": -0.08, "HSE06-D3(BJ)": -0.12, "rev-vdW-DF2": -0.06, "RPBE": 0.07, "ωB97M-V": -0.12}, {"member": "(111)A-2×2", "r²SCAN+rVV10": -0.06, "HSE06-D3(BJ)": -0.08, "rev-vdW-DF2": -0.05, "RPBE": 0.04, "ωB97M-V": -0.08}], "agreement": {"margin": 0.03, "all methods but RPBE": {"on_each_member's_sign": {"agree": 3, "disagree": 0}, "on_each_pair's_order": {"agree": 0, "disagree": 0, "too_close_to_tell": 3}}, "all methods": {"on_each_member's_sign": {"agree": 0, "disagree": 3}, "on_each_pair's_order": {"agree": 0, "disagree": 0, "too_close_to_tell": 3}}, "HSE06-D3(BJ) against r²SCAN+rVV10": {"on_each_member's_sign": {"agree": 3, "disagree": 0}, "on_each_pair's_order": {"agree": 0, "disagree": 0, "too_close_to_tell": 3}, "mean_difference": -0.03, "mean_absolute_difference_as_percent_of_the_mean_size": 45.0, "mean_absolute_difference_in_changes_between_members_as_percent_of_their_mean_size": null}, "rev-vdW-DF2 against r²SCAN+rVV10": {"on_each_member's_sign": {"agree": 3, "disagree": 0}, "on_each_pair's_order": {"agree": 0, "disagree": 0, "too_close_to_tell": 3}, "mean_difference": 0.0133, "mean_absolute_difference_as_percent_of_the_mean_size": 20.0, "mean_absolute_difference_in_changes_between_members_as_percent_of_their_mean_size": null}, "ωB97M-V against r²SCAN+rVV10": {"on_each_member's_sign": {"agree": 2, "disagree": 0}, "on_each_pair's_order": {"agree": 0, "disagree": 0, "too_close_to_tell": 1}, "mean_difference": -0.03, "mean_absolute_difference_as_percent_of_the_mean_size": 42.9, "mean_absolute_difference_in_changes_between_members_as_percent_of_their_mean_size": null}, "RPBE against r²SCAN+rVV10": {"on_each_member's_sign": {"agree": 0, "disagree": 3}, "on_each_pair's_order": {"agree": 0, "disagree": 0, "too_close_to_tell": 3}, "mean_difference": 0.117, "mean_absolute_difference_as_percent_of_the_mean_size": 175.0, "mean_absolute_difference_in_changes_between_members_as_percent_of_their_mean_size": null}}}, {"quantity": "the reaction energy, in eV", "methods_and_checks": ["Plane-wave PAW DFT on slabs in the DFT code, with no zero-point terms. A learned potential proposed the structures, r²SCAN+rVV10 converged them, and any other method is a single point on those. This sort of step hasn't been checked against measurements. Where 17 of our saddles' energies from the gas were set against experiments, mostly for small molecules on silicon and metals, r²SCAN+rVV10 was off by 0.38 eV on average (70% of their mean size), and too low in 16. On the same structures the error was 0.30 eV (55%) in rev-vdW-DF2, 0.28 eV (51%) in RPBE. RPBE has no dispersion term, so can put a state that dispersion binds, as it does a large adsorbed molecule, far too high. The methods' agreement is therefore also counted without it."], "members": [{"member": "(001)-c(4×4)α", "r²SCAN+rVV10": -0.3, "HSE06-D3(BJ)": -0.3, "rev-vdW-DF2": -0.27, "RPBE": -0.42}, {"member": "(110)", "r²SCAN+rVV10": -0.32, "HSE06-D3(BJ)": -0.3, "rev-vdW-DF2": -0.29, "RPBE": -0.52, "ωB97M-V": -0.32}, {"member": "(111)A-2×2", "r²SCAN+rVV10": -0.33, "HSE06-D3(BJ)": -0.34, "rev-vdW-DF2": -0.3, "RPBE": -0.46, "ωB97M-V": -0.35}], "agreement": {"margin": 0.03, "all methods but RPBE": {"on_each_member's_sign": {"agree": 3, "disagree": 0}, "on_each_pair's_order": {"agree": 0, "disagree": 0, "too_close_to_tell": 3}}, "all methods": {"on_each_member's_sign": {"agree": 3, "disagree": 0}, "on_each_pair's_order": {"agree": 0, "disagree": 1, "too_close_to_tell": 2}}, "HSE06-D3(BJ) against r²SCAN+rVV10": {"on_each_member's_sign": {"agree": 3, "disagree": 0}, "on_each_pair's_order": {"agree": 0, "disagree": 0, "too_close_to_tell": 3}, "mean_difference": 0.00333, "mean_absolute_difference_as_percent_of_the_mean_size": 3.2, "mean_absolute_difference_in_changes_between_members_as_percent_of_their_mean_size": null}, "rev-vdW-DF2 against r²SCAN+rVV10": {"on_each_member's_sign": {"agree": 3, "disagree": 0}, "on_each_pair's_order": {"agree": 0, "disagree": 0, "too_close_to_tell": 3}, "mean_difference": 0.03, "mean_absolute_difference_as_percent_of_the_mean_size": 9.5, "mean_absolute_difference_in_changes_between_members_as_percent_of_their_mean_size": null}, "ωB97M-V against r²SCAN+rVV10": {"on_each_member's_sign": {"agree": 2, "disagree": 0}, "on_each_pair's_order": {"agree": 0, "disagree": 0, "too_close_to_tell": 1}, "mean_difference": -0.01, "mean_absolute_difference_as_percent_of_the_mean_size": 3.1, "mean_absolute_difference_in_changes_between_members_as_percent_of_their_mean_size": null}, "RPBE against r²SCAN+rVV10": {"on_each_member's_sign": {"agree": 3, "disagree": 0}, "on_each_pair's_order": {"agree": 0, "disagree": 0, "too_close_to_tell": 3}, "mean_difference": -0.15, "mean_absolute_difference_as_percent_of_the_mean_size": 47.4, "mean_absolute_difference_in_changes_between_members_as_percent_of_their_mean_size": null}}}]}